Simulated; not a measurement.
{"formula": "Mg4PdSn", "space_group": "C2/c", "property": "Mössbauer parameters", "of": {"nucleus": "119Sn"}, "method": {"name": "r²SCAN", "program": "dft", "known_error": "In our tests its isomer shifts missed 27 measured ones by 0.12 mm/s on average, and its splittings were typically a quarter off, and too large for tin(II)."}, "notes": ["The parameters are for atoms at rest. Velocities are for the γ ray of 23.87 keV. The splitting has the sign of eQVzz, for the excited level's tabulated quadrupole moment Q of −132 mb (Stone, IAEA, INDC(NDS)-0833, 2021).", "The isomer shift is against CaSnO₃ or SnO₂, from the density at the nucleus by a straight line that is fitted to the measured shifts of 27 sites. How well it ranks similar crystals hasn't been tested.", "Spin–orbit coupling is left out, which can move the gradients at and beside Sn. In our tests it moved some heavy elements' by next to nothing, and Bi's in Bi₂Se₃ by over half."], "values": {"sites": {"Sn": {"isomer_shift_mm_per_s": 2.15, "quadrupole_splitting_mm_per_s": 0.77, "Vzz_1e21_V_per_m2": -8.49, "asymmetry": 0.77, "Vzz_axis": "along b"}}}, "structure": {"cell": {"a": 7.946, "b": 12.567, "c": 5.532, "beta": 108.95}, "sites": [["Mg", "8f", 0.1059, 0.1708, 0.0489], ["Mg", "8f", 0.2137, 0.4239, 0.3637], ["Pd", "4e", 0, 0.0036, 0.25], ["Sn", "4e", 0, 0.6291, 0.25]], "relaxed_in": "r²SCAN", "starting_structure": "a calculated one from the Alexandria database"}, "ground_state": {"method": "r²SCAN", "program": "dft", "energy_above_hull_meV_per_atom": 69, "magnetic_order": "none"}, "notes_on_the_results": {"notes": ["By Löwdin's projections, Sn's valence shell holds 1.81 s and 4.21 p electrons, of which the p orbital along the axis of Vzz holds 1.46 electrons, and the two across it 1.38 each on average. These counts move charge from anions to cations, so they compare only between sites with like neighbours, and to about 0.03 electron. In our tests an imbalance of under 0.2 electron followed the gradient poorly. In a few test crystals an s electron was worth about +3.6 mm/s of shift, and a p electron −0.4."]}, "run_times": {"this_property": ["r²SCAN single point with electric field gradients, 2 runs (12 atoms): 14 s (384 k-points) and 22 s (768 k-points) on 16 vCPUs (AMD EPYC).", "r²SCAN single point (12 atoms, 384 k-points): 24 s on 16 vCPUs (AMD EPYC).", "Together these used 16 vCPU-minutes."]}}